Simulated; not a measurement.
{"formula": "MgAl2O4", "space_group": "Fd-3m", "property": "a dopant's or impurity's charge states, levels and formation energy", "of": {"defect": "Hf on Mg's site"}, "series": ["Guests on Mg's site in MgAl2O4 (Fd-3m)", "Hf on Mg's site in different crystals"], "results": {"r²SCAN": {"method": {"name": "r²SCAN supercell at one k-point, searched from several starting structures in PBEsol, corrected for its size, and set against HSE06's band edges, with the energies of the states that are stable or nearly so from a larger supercell of 182 atoms", "program": "VASP 6.6.1 for the supercells and the alignment of the band edges, and our DFT code for the host's permittivities, gap in HSE06 and competing phases, with our own scripts for the search, the relaxations and the size correction", "known_error": "As it's run here, against 33 measured levels of 4d and 5d metals on a site (21 in Si or Ge), this method was 0.18 eV off on average, or 14% of the gap (35% at worst), and mostly too high, where guessing mid-gap is 26% off. Any that it didn't find in the gap (5) count as at its edge. That passed our mark. The tests of the method as it's run here weren't blind: the calculation, and our rules for which values count, were refined after results on those cases had been seen, though nothing was fitted to them. Formation energies were checked only for 8 interstitial 3d metals in Si, and were 0.43 eV (16%) from measured ones on average, and mostly too low.", "formation_energies": "They are VASP's, all raised by 0.10 eV, which is our DFT code's difference from it on single points at a charge of +2, each with its own elements. That is because VASP's PAW files here are lighter."}, "values": {"host_band_gap_in_HSE06_eV": 7.18, "stable_charges": [2, 1, -1], "further_charges_may_be_stable": true, "transition_levels": [{"charges": "+2/+1", "above_valence_band_eV": 5.91, "below_conduction_band_eV": 1.28}, {"charges": "+1/-1", "above_valence_band_eV": 6.79, "below_conduction_band_eV": 0.39}], "formation_energy_with_fermi_level_at_valence_band_top_eV": {"+2": -7.32, "+1": -1.41, "0": 5.38, "-1": 12.16, "-2": 19.63}, "formation_energy_with_fermi_level_in_mid_gap_eV": -0.14, "growth_for_these_energies": {"favours_the_defect": "most", "chemical_potentials_from_elements_at_0_K_eV": {"Hf": -0.85, "Mg": -0.96}, "in_equilibrium_with": ["solid HfAl₂ from the Materials Project", "solid Al₂O₃ from the Materials Project", "solid HfO₂ from the Materials Project"]}, "unpaired_electrons": {"+2": 0, "+1": 1, "-1": 1}}, "bader_charges": {"method": "Bader's partition of r²SCAN's density in our DFT code, on VASP's structures and spins, in units of e. They are usually much smaller than formal charges.", "by_the_cell's_charge": {"+2": {"guest": 2.63, "atom_that_it_replaces": 1.75, "nearest_neighbours": [{"element": "O", "count": 4, "mean_charge": -1.55, "in_the_perfect_crystal": -1.73}]}, "+1": {"guest": 2.14, "atom_that_it_replaces": 1.75, "nearest_neighbours": [{"element": "O", "count": 4, "mean_charge": -1.62, "in_the_perfect_crystal": -1.73}]}, "−1": {"guest": 1.5, "atom_that_it_replaces": 1.75, "nearest_neighbours": [{"element": "O", "count": 4, "mean_charge": -1.65, "in_the_perfect_crystal": -1.73}]}}}, "second_code": {"method": "Our DFT code repeated the stable states in r²SCAN as single points on VASP's structures and spins, with its own PAW files and its own energies of the elements. It then searched each for a lower electronic state, with the spin free and the atoms held. The structures, the band edges, any change in a larger supercell and any hydrogen-like estimate are taken from the first calculation, so those aren't checked.", "levels_above_valence_band": {"(+2/+1)": {"VASP_eV": 5.91, "dft_eV": 5.89, "difference_as_percent_of_the_gap": -0.2}, "(+1/−1)": {"VASP_eV": 6.79, "dft_eV": 6.78, "difference_as_percent_of_the_gap": -0.1}}, "formation_energy_from_the_elements_in_mid_gap": {"VASP_eV": -0.12, "dft_eV": -0.02, "difference_as_percent": 80.3}, "search_by_charge": {"+2": "It found no state more than 0.05 eV lower.", "+1": "It found no state more than 0.05 eV lower.", "−1": "It found no state more than 0.05 eV lower."}}, "g0w0": {"method": "Our DFT code ran G₀W₀ from r²SCAN, without spin–orbit coupling, on the host's own cell, with a k-mesh of 3×3×3, and on the defect's closed shells, with the supercell's 84 sites and one k-point. A closed shell's quasiparticle gives the level with the atoms held, and our own code corrects that for the cell's size, taking its charge as a point. VASP's energy of the relaxation that follows is added where an electron leaves, and subtracted where one arrives. A level that takes several electrons at once is the mean of its steps. These levels weren't converged in the cell's size or checked against measurements, and a d or f level can depend strongly on the functional from which G₀W₀ starts.", "host's_gap_eV": 8.76, "levels": {"(+2/+1)": {"r²SCAN's_level_as_percent_of_HSE06's_gap": 82, "G₀W₀'s_level_above_its_valence_band_eV": 6.76, "as_percent_of_its_gap": 77, "steps": [{"from_charge": 2, "to_charge": 1, "G₀W₀'s_level_with_the_atoms_held_eV": 8.01, "r²SCAN's_relaxation_energy_eV": 1.21, "change_in_a_larger_supercell_eV": -0.04}]}}}}, "HSE06": {"method": {"name": "HSE06 supercell at one k-point, with the atoms relaxed from where r²SCAN left them after a search in PBEsol, and corrected for its size, with r²SCAN's changes of energy in a larger supercell of 182 atoms", "program": "Our DFT code, after the semilocal runs in VASP 6.6.1, with our own scripts for the search, the relaxations and the size correction", "known_error": "As it's run here, against 33 measured levels of 4d and 5d metals on a site (21 in Si or Ge), this method was 0.12 eV off on average, or 10% of the gap (32% at worst), and mostly too high, where guessing mid-gap is 26% off. Any that it didn't find in the gap (6) count as at its edge. That passed our mark. The tests of the method as it's run here weren't blind: the calculation, and our rules for which values count, were refined after results on those cases had been seen, though nothing was fitted to them."}, "values": {"host_band_gap_eV": 7.18, "stable_charges": [2, 1, -1], "further_charges_may_be_stable": true, "transition_levels": [{"charges": "+2/+1", "above_valence_band_eV": 5.84, "below_conduction_band_eV": 1.34}, {"charges": "+1/-1", "above_valence_band_eV": 6.7, "below_conduction_band_eV": 0.48}], "capture_of_a_carrier": {"charge_before": 1, "captures": "hole", "zero_phonon_line_eV": 5.84, "relaxation_energy_eV": 1.48, "mean_phonon_energy_meV": 74, "huang_rhys_factor": 19.9, "classical_barrier_to_nonradiative_capture_eV": 3.22, "emission_peak_if_radiative_eV": 4.36, "emission_width_at_300_K_eV": 0.83}}}, "DD-RSH-CAM": {"method": {"name": "DD-RSH-CAM supercell at one k-point, with the atoms relaxed from where r²SCAN left them after a search in PBEsol, and corrected for its size, with r²SCAN's changes of energy in a larger supercell of 182 atoms", "program": "Our DFT code, after the semilocal runs in VASP 6.6.1, with our own scripts for the search, the relaxations and the size correction", "known_error": "As it's run here, against 31 measured levels of 4d and 5d metals on a site (21 in Si or Ge), this method was 0.17 eV off on average, or 13% of the gap (32% at worst), and mostly too high, where guessing mid-gap is 25% off. Any that it didn't find in the gap (6) count as at its edge. That passed our mark. It gave no value for 2 more. The tests of the method as it's run here weren't blind: the calculation, and our rules for which values count, were refined after results on those cases had been seen, though nothing was fitted to them."}, "values": {"host_band_gap_eV": 9.23, "stable_charges": [2, 1, 0, -1, -2], "transition_levels": [{"charges": "+2/+1", "above_valence_band_eV": 7.26, "below_conduction_band_eV": 1.97}, {"charges": "+1/0", "above_valence_band_eV": 8.16, "below_conduction_band_eV": 1.08}, {"charges": "0/-1", "above_valence_band_eV": 8.26, "below_conduction_band_eV": 0.98}, {"charges": "-1/-2", "above_valence_band_eV": 8.74, "below_conduction_band_eV": 0.5}], "capture_of_a_carrier": {"charge_before": 1, "captures": "hole", "zero_phonon_line_eV": 7.26, "relaxation_energy_eV": 1.56, "mean_phonon_energy_meV": 77, "huang_rhys_factor": 20.4, "classical_barrier_to_nonradiative_capture_eV": 5.2, "emission_peak_if_radiative_eV": 5.7, "emission_width_at_300_K_eV": 0.86}}}}, "formation_energy_from_the_elements_in_mid_gap": {"about": "The guest comes from its element at 0 K, and any atom that it replaces returns to its own, so no compound limits their chemical potentials. The Fermi level is in the middle of HSE06's gap, and each method has its own lowest charge there. The elements have r²SCAN's structures and magnetic orders in each method, but for weak moments and moves worth under 0.05 eV, and any change that r²SCAN found in a larger supercell is added in each. Unless it's noted otherwise, the r²SCAN and rev-vdW-DF2 values are VASP's, shifted by our DFT code's difference from it on single points in r²SCAN. The HSE06 value comes from the same code and supercells as its levels, with no dispersion forces. The rev-vdW-DF2 value comes from single points in VASP on r²SCAN's structures and spins, at each charge within 0.5 eV of the lowest in r²SCAN. HSE06's and rev-vdW-DF2's formation energies haven't been checked against measurements. HSE06's value rests on elemental Hf, and a hybrid is poorly suited to a metal with partly filled d bands.", "r²SCAN": {"program": "VASP, shifted towards our DFT code", "charge": 2, "energy_eV": -0.02}, "HSE06": {"program": "our DFT code", "charge": 2, "energy_eV": 0.04, "by_charge_with_fermi_level_at_valence_band_top_eV": {"+2": -7.14, "+1": -1.3, "−1": 12.1}}, "rev-vdW-DF2": {"program": "VASP, shifted towards our DFT code", "charge": 2, "energy_eV": 0.28}, "agreement": {"on_the_sign": "too near zero to tell", "spread_eV": 0.3, "spread_as_percent_of_the_mean_size": 265}}, "explaining_quantities": {"about": "These are for the first supercell, and the charges that came out stable, except those whose energy is only an estimate. Each functional relaxes from the last one's structure, and stops once it's predicted to gain under 8 meV more (16 in r²SCAN, after its first step), so distances may be a few hundredths of an Å off its own minimum, or still the last one's. One k-point can split bonds that should be equal, by as much as 6% for a soft centre in a narrow gap, and so a splitting of that size doesn't show a real distortion. A guest's move off its site may be false too. Orbitals are Kohn–Sham ones at the supercell's one k-point, which misses the band edges, and count from that functional's own valence-band top with no correction for the cell's charge, so they aren't transition levels. The nearest atoms needn't all be bonded.", "host_band_edges_on_r²SCAN's_structure_with_the_mean_potentials_aligned": {"r²SCAN": {"valence_band_top_eV": 0.0, "conduction_band_bottom_eV": 6.2}, "HSE06": {"valence_band_top_eV": -0.86, "conduction_band_bottom_eV": 6.32}}, "host_static_permittivity_in_r²SCAN_principal_values": [8.0, 8.0, 8.0], "r²SCAN": {"moments_and_shares": "within VASP's atomic spheres", "nearest_atoms_of_the_replaced_atom_Å": {"O": [1.94, 1.94, 1.94, 1.94]}, "by_charge": {"+2": {"no_atom_moved_in_this_functional": true, "nearest_atoms_Å": {"O": [1.93, 1.94, 1.94, 1.94]}, "guest_off_its_site_Å": 0.01, "largest_move_of_a_host_atom_Å": 0.07, "the_cell's_moment_μB": 0, "highest_filled_orbital": {"eV": -0.09, "percent_on_the_guest": 0}, "lowest_empty_orbital": {"eV": 6.01, "percent_on_the_guest": 85}}, "+1": {"nearest_atoms_Å": {"O": [1.93, 1.93, 2.1, 2.1]}, "guest_off_its_site_Å": 0.25, "largest_move_of_a_host_atom_Å": 0.13, "the_cell's_moment_μB": 1, "moment_on_the_guest_μB": 0.57, "highest_filled_orbital": {"eV": 5.04, "percent_on_the_guest": 76}, "lowest_empty_orbital": {"eV": 6.51, "percent_on_the_guest": 85}}, "-1": {"nearest_atoms_Å": {"O": [1.97, 2.04, 2.1, 2.11]}, "guest_off_its_site_Å": 0.2, "largest_move_of_a_host_atom_Å": 1.11, "the_cell's_moment_μB": 1, "moment_on_the_guest_μB": 0.34, "highest_filled_orbital": {"eV": 5.42, "percent_on_the_guest": 64}, "lowest_empty_orbital": {"eV": 6.53, "percent_on_the_guest": 74}}}}, "HSE06": {"moments_and_shares": "Hirshfeld's and Voronoi's, in our DFT code", "nearest_atoms_of_the_replaced_atom_Å": {"O": [1.94, 1.94, 1.94, 1.94]}, "by_charge": {"+2": {"nearest_atoms_Å": {"O": [1.94, 1.94, 1.94, 1.94]}, "guest_off_its_site_Å": 0.0, "largest_move_of_a_host_atom_Å": 0.07, "the_cell's_moment_μB": 0, "highest_filled_orbital": {"eV": -0.09, "percent_on_the_guest": 0}, "lowest_empty_orbital": {"eV": 7.3, "percent_on_the_guest": 61}}, "+1": {"nearest_atoms_Å": {"O": [1.94, 1.94, 2.09, 2.09]}, "guest_off_its_site_Å": 0.22, "largest_move_of_a_host_atom_Å": 0.12, "the_cell's_moment_μB": 1, "moment_on_the_guest_μB": 0.63, "highest_filled_orbital": {"eV": 5.6, "percent_on_the_guest": 56}, "lowest_empty_orbital": {"eV": 7.71, "percent_on_the_guest": 12}}, "-1": {"nearest_atoms_Å": {"O": [1.98, 2.05, 2.11, 2.11]}, "guest_off_its_site_Å": 0.21, "largest_move_of_a_host_atom_Å": 1.12, "the_cell's_moment_μB": 1, "moment_on_the_guest_μB": 0.44, "highest_filled_orbital": {"eV": 5.8, "percent_on_the_guest": 39}, "lowest_empty_orbital": {"eV": 7.53, "percent_on_the_guest": 47}}}}, "DD-RSH-CAM": {"moments_and_shares": "Hirshfeld's and Voronoi's, in our DFT code", "nearest_atoms_of_the_replaced_atom_Å": {"O": [1.95, 1.95, 1.95, 1.95]}, "by_charge": {"+2": {"nearest_atoms_Å": {"O": [1.93, 1.93, 1.93, 1.94]}, "guest_off_its_site_Å": 0.0, "largest_move_of_a_host_atom_Å": 0.07, "the_cell's_moment_μB": 0, "highest_filled_orbital": {"eV": -0.1, "percent_on_the_guest": 0}, "lowest_empty_orbital": {"eV": 9.78, "percent_on_the_guest": 60}}, "+1": {"nearest_atoms_Å": {"O": [1.94, 1.94, 2.1, 2.1]}, "guest_off_its_site_Å": 0.22, "largest_move_of_a_host_atom_Å": 0.11, "the_cell's_moment_μB": 1, "moment_on_the_guest_μB": 0.67, "highest_filled_orbital": {"eV": 6.13, "percent_on_the_guest": 60}, "lowest_empty_orbital": {"eV": 9.85, "percent_on_the_guest": 14}}, "0": {"nearest_atoms_Å": {"O": [1.94, 2.05, 2.05, 2.28]}, "guest_off_its_site_Å": 0.3, "largest_move_of_a_host_atom_Å": 0.19, "the_cell's_moment_μB": 2, "moment_on_the_guest_μB": 1.15, "highest_filled_orbital": {"eV": 6.64, "percent_on_the_guest": 63}, "lowest_empty_orbital": {"eV": 9.94, "percent_on_the_guest": 6}}, "-1": {"nearest_atoms_Å": {"O": [1.97, 2.05, 2.11, 2.12]}, "guest_off_its_site_Å": 0.2, "largest_move_of_a_host_atom_Å": 1.1, "the_cell's_moment_μB": 1, "moment_on_the_guest_μB": 0.45, "highest_filled_orbital": {"eV": 6.52, "percent_on_the_guest": 40}, "lowest_empty_orbital": {"eV": 9.82, "percent_on_the_guest": 42}}, "-2": {"nearest_atoms_Å": {"O": [1.98, 2.05, 2.28, 2.28]}, "guest_off_its_site_Å": 0.41, "largest_move_of_a_host_atom_Å": 1.1, "the_cell's_moment_μB": 2, "moment_on_the_guest_μB": 1.05, "highest_filled_orbital": {"eV": 6.65, "percent_on_the_guest": 36}, "lowest_empty_orbital": {"eV": 10.13, "percent_on_the_guest": 5}}}}}, "structure": {"host": {"relaxed_in": "r²SCAN", "relaxed_by": "our DFT code", "origin_choice": 2, "cell": {"a": 8.085}, "sites": [["Mg", "8a", 0.125, 0.125, 0.125], ["Al", "16d", 0.5, 0.5, 0.5], ["O", "32e", 0.2636, 0.2636, 0.2636]], "starting_structure": "a measured one from the Crystallography Open Database"}, "defect_in_r²SCAN": {"supercell_vectors_Å": [[-8.085, -4.042, 4.042], [-4.042, 4.042, 8.085], [-4.042, 8.085, -4.042]], "the_16_nearest_atoms_from_the_guest_by_charge_Å": {"+2": [["O", -1.12, 1.12, -1.12], ["O", -1.11, -1.12, 1.12], ["O", 1.12, 1.12, 1.12], ["O", 1.12, -1.12, -1.11], ["O", -3.12, 0.89, 0.89], ["O", 0.89, 0.89, -3.12], ["O", -3.12, -0.9, -0.89], ["O", -0.89, 3.12, 0.89], ["O", -0.89, -0.9, -3.12], ["O", 0.9, 3.12, -0.89], ["O", 0.89, -0.89, 3.13], ["O", 3.13, -0.89, 0.89], ["O", -0.89, 0.9, 3.13], ["O", 3.13, 0.89, -0.9], ["O", -0.89, -3.14, -0.89], ["O", 0.9, -3.14, 0.9]], "+1": [["O", 1.19, 0.95, 1.19], ["O", -1.19, 0.95, -1.19], ["O", 1.07, -1.45, -1.07], ["O", -1.07, -1.45, 1.07], ["O", 0.88, 2.88, -0.89], ["O", -0.89, 2.88, 0.88], ["Al", -1.04, 2.87, -1.04], ["Al", 1.04, 2.87, 1.04], ["O", 0.89, 0.65, -3.16], ["O", -3.16, 0.65, 0.89], ["O", -0.89, 0.66, 3.15], ["O", 3.15, 0.66, -0.89], ["Mg", 2.01, 1.76, -2.03], ["Mg", -2.03, 1.76, 2.01], ["Al", 3.11, 0.79, 1.03], ["Al", 1.03, 0.79, 3.11]], "-1": [["O", -1.39, 1.38, 0.06], ["O", 1.26, -1.28, -0.98], ["O", -1.15, -1.23, 1.26], ["O", 1.21, 1.16, 1.27], ["Al", -0.79, 0.78, -2.71], ["Mg", 1.87, 1.88, -1.78], ["Mg", -1.88, -1.9, -1.76], ["Al", -0.97, 3.03, -0.68], ["Al", -3.05, 0.97, -0.69], ["Mg", -1.92, 1.91, 1.99], ["O", 3.19, 0.83, -0.73], ["O", 0.95, 3.19, -0.63], ["O", -3.2, -0.96, -0.64], ["Al", 1.13, -1.14, -3.0], ["O", -0.81, -3.22, -0.72], ["O", 1.11, 0.73, -3.14]]}}}, "notes": {"on all the methods": ["Charges from +2 to −2 were calculated, in a supercell of 84 atoms whose images lie 9.9 Å apart. There, at one mean-value k-point, away from Γ, VASP relaxed 55 defect structures with PBEsol, and then, with r²SCAN, the best at each charge that the defect held. A relaxation stops, often at its first step in the second functional, once it is predicted to gain under 4 meV more in the first or 8 meV in the second (16 after its first step), and that gain is counted. One that runs out of steps may have up to 50 meV left. The size correction (after Kumagai and Oba) uses a static permittivity of 8.0. Of the structures in PBEsol, 24 began from random distortions, at charges of +2, +1, 0 and −1. Where PBEsol left other forms near the best there, the lowest few were relaxed in r²SCAN too. Last, five in PBEsol began from the best structure of a nearby charge. That stage, with its finds carried to nearby charges, lowered the first supercell's own state by 0.86 eV at −1 and 1.83 eV at −2. Since the first supercell's size can decide between close structures, one more of them, at a charge of −1, was relaxed in r²SCAN in a larger one too. No clearly lower state came of that.", "Only the nearest neighbours are listed, so longer bonds may be left out.", "Every value leaves out spin–orbit coupling, which in r²SCAN hardly changes the host's gap. It is strong in the 5d shell of Hf, so any level or spin that involves that shell is less sure.", "The host was relaxed with its symmetry kept. On a coarser k-mesh that both codes took, VASP's gap with the supercell's PAW files differs from our DFT code's in HSE06 by −0.018 eV (−0.3%), and in DD-RSH-CAM by −0.079 eV (−0.9%). The conduction-band bottom is set by our DFT code's gap, so depths below it from VASP's cells would change by as much against VASP's own.", "DD-RSH-CAM's share of exact exchange comes from the electronic permittivity in r²SCAN, and wasn't made self-consistent. Fitted to the screening in the random-phase approximation on r²SCAN's bands, its inverse range is 1.50 Å⁻¹.", "The search can still miss a lower structure. In 91 settled defects of a random sample, twelve further random starting structures at each charge that they held lowered the least energy at some Fermi level by over 0.1 eV in 11, in r²SCAN's first supercell. The median of those falls was 0.4 eV (17% of the gap), and the largest 1.9 eV. Counting unstable charges too, 27 of 424 states fell by over 0.1 eV. This record's values include no such further random structures.", "To scale any error here, 0.1 eV is 1.4% of this crystal's gap in HSE06. The tests and other runs of ours that the methods' notes cite mostly used earlier builds of the programs."], "on r²SCAN": ["Aligned by the mean electrostatic potential, HSE06's valence-band top lies 0.86 eV below r²SCAN's, and its conduction-band bottom 0.11 eV above r²SCAN's, whose gap is 6.20 eV with the supercell's settings. Unless it is said below, a deep level stays put while those edges move, so its depth changes by that edge's shift.", "With r²SCAN, VASP also relaxed the states that are stable or nearly so in a larger supercell, of 182 atoms whose images lie 12.8 Å apart, and corrected them likewise. That changed their energies by +0.04 eV at +2, 0.00 eV at +1, −0.02 eV at 0, +0.14 eV at −1 and +0.17 eV at −2. The results include those changes, while the structures and the relaxation that follows a capture are the first cell's. Any other charge takes the change of the nearest one that was repeated. Counting from the valence-band top, the first cell alone gave (+2/+1) at 5.94 eV; (+1/−1) at 6.72 eV.", "The level (+1/−1) takes more than one electron at once, but there the charge 0 lies 0.01 eV higher, so near that a negative U isn't shown.", "At a charge of +2, it has 4 O at 1.94 Å, where Mg had 4 O at 1.94 Å. At a charge of +1, with one unpaired electron and 79% of the atoms' spin on one Hf, it has 4 O at 1.93 to 2.10 Å, where Mg had 4 O at 1.94 Å. At a charge of −1, with one unpaired electron and 58% of the atoms' spin on one Hf, it has 4 O at 1.97 to 2.11 Å, where Mg had 4 O at 1.94 Å, and one O atom has moved 1.1 Å off its site.", "Of that relaxation, 0.46 eV is the correction for the cell's size, mostly for the ions' polarisation beyond it. The motion and its forces are only those within the cell. By the forces that set off that motion, the phonons' mean energy is 72 meV, and so the Huang–Rhys factor is 22. That makes the band 0.80 eV wide at half its height in the cold, and 0.85 eV at 300 K. The two states' parabolas cross 2.9 eV up, which is the classical barrier to capture without light. Any error in HSE06's gap passes into these energies. Stiff modes rule the phonons' mean energy, so the Huang–Rhys factor is a lower bound. This isn't the light of a transition within Hf's own d or f shells, which wasn't calculated. The hole is taken from its band's edge, though by this method it first traps itself in this crystal, by 0.67 eV, which would lower the zero-phonon line by as much. In our tests of an earlier version of this method in GaN, emission peaks were 0.15 to 0.9 eV too low, or 4 to 26% of its gap.", "Where Hf has a partly filled d or f shell, its levels are less sure, since r²SCAN misplaces such a shell.", "O₂ is taken as no richer than at 1000 K and 1 bar, and all else is at 0 K. With the Fermi level less than 3.66 eV above the valence-band top its energy is below zero, so it would form until it had pushed the Fermi level back.", "HSE06 often makes so wide a gap too narrow, by a few tenths of an eV or, in the widest, by over 2 eV, so levels may lie further from one edge or both than is given, and one just inside the true gap may be missed. The edges' error also passes into the formation energies of charged states, and of those with a shallow or localised carrier.", "The chemical potentials rest on energies at 0 K in r²SCAN, by our DFT code, of the elements, the host and any competing phases, each relaxed within its symmetry and searched for lower magnetic states in small cells. Those phases were picked from lists of known and predicted crystals by earlier calculations and learned potentials' estimates, so one may have been missed. Unmeasured cells that seem to be only the host with a little of the guest weren't counted."], "on HSE06": ["Our DFT code then relaxed the perfect cell and six of the defect's structures in HSE06, on the same lattice. The perfect cell's atoms hardly moved. The valence-band top and the gap of 7.18 eV are HSE06's by our DFT code for the crystal's own cell, whose atoms were relaxed likewise, but on a k-mesh and with its symmetry kept. That hardly changed the gap.", "At each structure's end our DFT code searched for a lower electronic state, with the net spin free. The atoms were held in that search, so it can miss a state that is lower only once they have moved. For the states that count it found none more than 0.03 eV lower.", "With r²SCAN, VASP also relaxed the states that are stable or nearly so in a larger supercell, of 182 atoms whose images lie 12.8 Å apart, and corrected them likewise. That changed their energies by +0.04 eV at +2, 0.00 eV at +1, −0.02 eV at 0, +0.14 eV at −1 and +0.17 eV at −2. HSE06 wasn't run in that cell, and its energies at those charges are given the same changes. Any other charge takes the change of the nearest one that was repeated.", "As the Fermi level rises through the gap, the defect's charge goes from +2 to +1, then −1. (+2/+1) lies 5.84 eV above the valence-band top and 1.34 eV below the conduction-band bottom. (+1/−1) lies 6.70 eV above the valence-band top and 0.48 eV below the conduction-band bottom. It takes more than one electron at once, but there the charge 0 lies 0.01 eV higher, so near that a negative U isn't shown.", "At a charge of +2, it has 4 O at 1.94 Å, where Mg had 4 O at 1.94 Å. At a charge of +1, with one unpaired electron and 64% of the atoms' spin on one Hf, it has 4 O at 1.94 to 2.09 Å, where Mg had 4 O at 1.94 Å. At a charge of −1, with one unpaired electron and 44% of the atoms' spin on one Hf, it has 4 O at 1.98 to 2.11 Å, where Mg had 4 O at 1.94 Å, and one O atom has moved 1.1 Å off its site.", "The defect's own relaxation in HSE06 gained 0.00 eV at +2, 0.01 eV at +1, 0.01 eV at 0, 0.01 eV at −1 and 0.01 eV at −2.", "At a charge of +1 the defect can capture a hole from the valence-band top, which frees 5.84 eV. The atoms then move, by 3.1 amu^½ Å in mass-weighted distance, and give 1.48 eV to phonons, so the emission peaks at 4.36 eV. Of that relaxation, 0.48 eV is the correction for the cell's size, mostly for the ions' polarisation beyond it. The motion and its forces are only those within the cell. By the forces that set off that motion, the phonons' mean energy is 74 meV, and so the Huang–Rhys factor is 20. That makes the band 0.78 eV wide at half its height in the cold, and 0.83 eV at 300 K. The two states' parabolas cross 3.2 eV up, which is the classical barrier to capture without light. Any error in HSE06's gap passes into these energies. Stiff modes rule the phonons' mean energy, so the Huang–Rhys factor is a lower bound. This isn't the light of a transition within Hf's own d or f shells, which wasn't calculated. This hybrid's light, as it's calculated here, wasn't checked against measurement.", "Where Hf has a partly filled d or f shell, its levels are less sure, since its starting structures and spins come from semilocal functionals, and a hybrid too can misplace such a shell.", "HSE06 often makes so wide a gap too narrow, by a few tenths of an eV or, in the widest, by over 2 eV, so levels may lie further from one edge or both than is given, and one just inside the true gap may be missed."], "on DD-RSH-CAM": ["Our DFT code then relaxed the perfect cell and six of the defect's structures in DD-RSH-CAM, on the same lattice. The perfect cell's atoms moved by up to 0.01 Å, which gained 0.05 eV, and the defect's structures were given the same moves beforehand. The valence-band top and the gap of 9.24 eV are DD-RSH-CAM's by our DFT code for the crystal's own cell, whose atoms were relaxed likewise, but on a k-mesh and with its symmetry kept. That narrowed the gap by 0.02 eV. DD-RSH-CAM's share of exact exchange falls from 100% at short range to 34% at long range, which is the inverse of the crystal's electronic permittivity, and is half way between at 0.3 Å.", "At each structure's end our DFT code searched for a lower electronic state, with the net spin free. The atoms were held in that search, so it can miss a state that is lower only once they have moved. For the states that count it found none more than 0.03 eV lower.", "With r²SCAN, VASP also relaxed the states that are stable or nearly so in a larger supercell, of 182 atoms whose images lie 12.8 Å apart, and corrected them likewise. That changed their energies by +0.04 eV at +2, 0.00 eV at +1, −0.02 eV at 0, +0.14 eV at −1 and +0.17 eV at −2. DD-RSH-CAM wasn't run in that cell, and its energies at those charges are given the same changes. Any other charge takes the change of the nearest one that was repeated.", "As the Fermi level rises through the gap, the defect's charge goes from +2 to +1, then 0, then −1, then −2. (+2/+1) lies 7.26 eV above the valence-band top and 1.97 eV below the conduction-band bottom. (+1/0) lies 8.16 eV above the valence-band top and 1.08 eV below the conduction-band bottom. (0/−1) lies 8.26 eV above the valence-band top and 0.98 eV below the conduction-band bottom. (−1/−2) lies 8.74 eV above the valence-band top and 0.50 eV below the conduction-band bottom.", "That puts (+2/+1) 1.28 eV and (+1/−1) 0.39 eV below HSE06's conduction-band bottom.", "At a charge of +2, it has 4 O at 1.93 Å, where Mg had 4 O at 1.95 Å. At a charge of +1, with one unpaired electron and 67% of the atoms' spin on one Hf, it has 4 O at 1.94 to 2.10 Å, where Mg had 4 O at 1.95 Å. At a charge of 0, with two unpaired electrons and 58% of the atoms' spin on one Hf, it has 4 O at 1.94 to 2.28 Å, where Mg had 4 O at 1.95 Å, and lies 0.3 Å off the site. At a charge of −1, with one unpaired electron and 45% of the atoms' spin on one Hf, it has 4 O at 1.97 to 2.12 Å, where Mg had 4 O at 1.95 Å, and one O atom has moved 1.1 Å off its site. At a charge of −2, with two unpaired electrons and 53% of the atoms' spin on one Hf, it has 4 O at 1.98 to 2.28 Å, where Mg had 4 O at 1.95 Å, and lies 0.4 Å off the site, and one O atom has moved 1.1 Å off its site.", "The defect's own relaxation in DD-RSH-CAM gained 0.01 eV at +2, 0.02 eV at +1, 0.02 eV at 0, 0.02 eV at −1 and 0.02 eV at −2.", "At a charge of +1 the defect can capture a hole from the valence-band top, which frees 7.26 eV. The atoms then move, by 3.0 amu^½ Å in mass-weighted distance, and give 1.56 eV to phonons, so the emission peaks at 5.70 eV. Of that relaxation, 0.50 eV is the correction for the cell's size, mostly for the ions' polarisation beyond it. The motion and its forces are only those within the cell. By the forces that set off that motion, the phonons' mean energy is 77 meV, and so the Huang–Rhys factor is 20. That makes the band 0.82 eV wide at half its height in the cold, and 0.86 eV at 300 K. The two states' parabolas cross 5.2 eV up, which is the classical barrier to capture without light. Any error in DD-RSH-CAM's gap passes into these energies. Stiff modes rule the phonons' mean energy, so the Huang–Rhys factor is a lower bound. This isn't the light of a transition within Hf's own d or f shells, which wasn't calculated. This hybrid's light, as it's calculated here, wasn't checked against measurement.", "Where Hf has a partly filled d or f shell, its levels are less sure, since its starting structures and spins come from semilocal functionals, and a hybrid too can misplace such a shell.", "The charge 0 is stable by only 0.05 eV, which is within this method's error, so it may not be stable at all. In our tests on oxides of Zn, Cd or main-group metals, DD-RSH-CAM's gap was usually wider than the measured one, in nine of them by 0.7 eV on average. So this gap may be too wide, and levels may lie nearer one edge or both than is given."]}, "run_times": ["HSE06 single point, with a search for lower states, in our DFT code, 2 runs (84 atoms): 163 to 336 s each on 8 vCPUs (AMD EPYC, Intel Xeon).", "HSE06 relaxation, with a search for lower states, in our DFT code, 7 runs (84 atoms): 75 to 2,614 s each on 8 vCPUs (AMD EPYC, Intel Xeon).", "HSE06 band edges of the host in our DFT code (14 atoms): 12 s on 16 vCPUs (AMD EPYC).", "HSE06 relaxation of the host's own cell in our DFT code (14 atoms): 20 s on 8 vCPUs (AMD EPYC).", "HSE06 band edges of the host in our DFT code (14 atoms): 80 s on 8 vCPUs (Intel Xeon).", "DD-RSH-CAM single point, with a search for lower states, in our DFT code, 2 runs (84 atoms): 181 to 335 s each on 8 vCPUs (AMD EPYC).", "DD-RSH-CAM relaxation, with a search for lower states, in our DFT code, 7 runs (84 atoms): 305 to 1,839 s each on 8 vCPUs (AMD EPYC).", "DD-RSH-CAM band edges of the host in our DFT code (14 atoms): 18 s on 16 vCPUs (AMD EPYC).", "DD-RSH-CAM relaxation of the host's own cell in our DFT code (14 atoms): 108 s on 8 vCPUs (Intel Xeon).", "DD-RSH-CAM band edges of the host in our DFT code (14 atoms): 52 s on 8 vCPUs (AMD EPYC).", "HSE06 single point of a reference in our DFT code, 2 runs (2 atoms): 24 to 61 s each on 8 vCPUs (AMD EPYC).", "r²SCAN single point, with a search for lower states, in our DFT code, 4 runs (84 atoms): 34 to 147 s each on 8 vCPUs (AMD EPYC, Intel Xeon).", "r²SCAN single point of a reference in our DFT code, 2 runs (2 atoms): 4 to 7 s each on 8 vCPUs (AMD EPYC).", "G₀W₀ of the host in our DFT code (14 atoms): 7 s on 16 vCPUs (AMD EPYC).", "G₀W₀ of a doped supercell in our DFT code (84 atoms): 139 s on 16 vCPUs (Intel Xeon)."]}